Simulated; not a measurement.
{"formula": "VCoRh", "space_group": "Cm", "property": "plasma frequency and Fermi velocity", "method": {"name": "r²SCAN", "program": "The DFT code and BoltzTraP2 26.3.1", "known_error": "In our tests on 28 metals, its plasma frequencies missed the measured ones by 13% in the median and were mostly too high, most of all in the magnets Fe and FeSn, at 1.7 and 2.6 times the measured."}, "notes": ["BoltzTraP2 interpolated the bands from 852 irreducible k-points. The sums over the Fermi surface are at 300 K, without spin–orbit coupling. The plasma frequency is Drude's, unscreened. All electrons are taken to have one mean free path λ, which isn't calculated. Correlations that make electrons heavier are left out.", "These are the figures of the magnetic order that is given, and can change much with that order.", "The remaining notes are on the crystal's structure and ground state.", "r²SCAN puts the magnetic metals Cr, Fe and Co too low in energy beside many of their compounds, so one that has been made can seem unstable, most of all where that element is among its competing phases.", "r²SCAN can give a metal moments that are too large, or that the real one lacks, and can choose the wrong order."], "structure": {"cell": {"a": 8.032, "b": 3.766, "c": 5.168, "beta": 105.33}, "sites": [["V", "2a", 0, 0, 0], ["V", "2a", 0.3051, 0, 0.6104], ["Co", "2a", 0.3261, 0, 0.1332], ["Co", "2a", 0.6472, 0, 0.2934], ["Rh", "2a", 0.6597, 0, 0.8076], ["Rh", "2a", 0.9753, 0, 0.4755]], "relaxed_in": "r²SCAN", "starting_structure": "a calculated one from the Alexandria database"}, "values": {"plasma_frequency_eV": 3.4, "rms_fermi_velocity_1e5_m_per_s": 2.9, "resistivity_times_mean_free_path_1e-16_ohm_m2": 13.5, "lowest_plasma_frequency_eV": 3.0, "highest_plasma_frequency_eV": 3.62, "resistivity_times_mean_free_path_along_best_axis_1e-16_ohm_m2": 12.2, "resistivity_times_mean_free_path_along_worst_axis_1e-16_ohm_m2": 16.9, "spin_polarisation_of_current_percent": -22}, "ground_state": {"method": "r²SCAN", "program": "dft", "energy_above_hull_meV_per_atom": 64, "magnetic_order": "ferrimagnetic"}, "notes_on_the_results": {"notes": ["The plasma frequency is 3.62 eV along b, 3.54 at 4° from the normal to the ab plane and 3.00 at 4° from a, with a root mean square of 3.40.", "The resistivity times λ is 12.2 × 10⁻¹⁶ Ω m² along b, 12.5 at 5° from the normal to the ab plane and 16.9 at 5° from a, with a harmonic mean of 13.5.", "The mean plasma frequency is 2.12 eV for the majority spin and 2.65 eV for the minority spin, which add in squares. In these sums the two spins have 0.20 and 0.46 states per eV and atom, with root-mean-square velocities of 3.25 and 2.73 × 10⁵ m/s. With one relaxation time, the current's spin polarisation is 22%, in favour of the minority spin."]}, "run_times": {"this_property": ["r²SCAN single point with band energies, 4 runs (6 atoms, 1,280 k-points, spin-polarised): from 30 s (bands at 262 k-points) to 36 s (bands at 426 k-points) on 16 vCPUs (AMD EPYC), summing to 2.2 min.", "BoltzTraP2, band interpolation and Boltzmann transport, 2 runs (6 atoms, 15 bands): 8 s (262 irreducible k-points) and 11 s (852 irreducible k-points) on 4 vCPUs (AMD EPYC).", "Together these used 37 vCPU-minutes."]}}